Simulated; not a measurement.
{"reaction": "[Ga(NHMe)3]2 → 2 Ga(NHMe)3", "what": "Splitting the dimer of tris(methylamido)gallium, in the gas", "ligands": {"NHMe": "methylamido"}, "about": "Each species is calculated as one uncharged molecule in vacuum, in its lowest form found, whatever its form in a real solid, liquid or vapour. Molecules are chosen to fill series, and some have never been made.", "series": ["Splitting the dimer of M(NHMe)3, in the gas", "Splitting the dimer of GaZ3, in the gas"], "method": {"program": "The DFT code, in Gaussian basis sets, with all electrons and scalar relativity (X2C).", "structures": "Shapes, conformers and spins were searched with the learned potential OrbMol-v2. The lowest few of each spin were then relaxed in PBE0-D3(BJ), which also gave the harmonic vibrations. That used x2c-TZVPPall on C and H, and the energies' basis on other atoms.", "energies": "Single points on those structures, each with a search for lower electronic states, in x2c-TZVPPall (quadruple zeta from K on) with added diffuse functions, and with no counterpoise correction. Open shells are unrestricted, and so is a singlet where that lowers it. Each species has the spin that is lowest in ωB97M-V, which is the main method. ωB97M(2) is a double hybrid.", "CCSD(T)": "On restricted Hartree–Fock orbitals, in x2c-TZVPPall, plus MP2's change on going to x2c-QZVPPall with added diffuse functions. Hf to Hg instead have cc-pwCVTZ-PP and cc-pwCVQZ-PP, with core potentials. The valence is correlated, with any shells just under it, and the rest is frozen. It isn't extrapolated to a complete basis.", "thermal_terms": "An ideal gas at 1 bar, of rigid rotors with PBE0-D3(BJ)'s unscaled harmonic vibrations. The entropy of modes under about 100 cm⁻¹ is damped by Grimme's formula. Only one conformer counts, so entropies and free energies of floppy molecules are rough. All the methods share these terms, and the spin–orbit shift.", "charges_and_bond_orders": "Intrinsic charges and spin populations come from the DFT code's own form of intrinsic atomic orbitals, and bond orders are Wiberg–Mayer indices in similar orbitals.", "spin_orbit_coupling": "Only degenerate radicals' first-order lowering is counted, from their PBE0 orbitals, or for a free atom from the DFT code's built-in PBE atom."}, "check_against_measurements": "This reaction counts as unchecked, as the check had too few cases like it. On 20 measured enthalpies of splitting dimers (halides of Li, Na, K, Al, Ga, In, Sn and Fe, and Al2Me6), ωB97M-V is off by a mean of 5 kJ/mol (3.1%), and passes the marks that were set beforehand.", "check_of_the_search": "Of 139 random reactions that were searched again, with 2.5 times the effort and other random starts, 0 of 263 species and 2 of 32 saddles came out over 4 kJ/mol lower. The largest fall in a barrier was 41 kJ/mol (13%). The reaction enthalpies moved by a mean of 0.1 kJ/mol (0.04%). That leaves out 1 whose repeat hadn't ended.", "products_less_reactants": {"enthalpy_at_298_K_kJ_per_mol": {"ωB97M-V": 165.8, "PBE0-D3(BJ)": 165.6, "r²SCAN-D4": 167.4, "ωB97M(2)": 167.3, "CCSD(T)": 172.6}, "agreement": "The 5 values agree on its sign. They span 7 kJ/mol, or 4% of ωB97M-V's.", "its_parts_kJ_per_mol": {"ωB97M-V electronic energy": 173.0, "spin–orbit shift": 0.0, "PBE0-D3(BJ) zero-point energy": -11.6, "heating to 298 K": 4.4}, "PBE0-D3(BJ)_entropy_at_298_K_J_per_mol_K": 225, "ωB97M-V_Gibbs_energy_at_1_bar_kJ_per_mol": {"298 K": 99, "500 K": 55, "700 K": 13}, "D3(BJ)_dispersion's_part_of_PBE0's_value_kJ_per_mol": 38.1}, "ceilings_on_the_rate": {"method": "A rough ceiling, as no path was searched: the equilibrium constant, times the rate at which the two products would rejoin if every collision of hard spheres 5 Å across did so, and at most kT/h. A barrier to rejoining, a change of spin or the need to line up makes the real rate lower, perhaps by powers of ten. It's the forward rate alone, in the high-pressure limit, so a small molecule at a reactor's pressure can be far slower, and a surface far faster. The rates aren't checked against measurements, and an error of 10 kJ/mol changes one 8-fold at 300 °C. The methods share their entropies, whose error can be tenfold too, and isn't in the spread.", "200 °C": {"log10_of_the_rate_per_s": {"ωB97M-V": 2.6, "PBE0-D3(BJ)": 2.6, "r²SCAN-D4": 2.5, "ωB97M(2)": 2.5, "CCSD(T)": 1.9}, "spread_across_methods_in_powers_of_ten": 0.8, "in_ωB97M-V": {"set_by": "the products' parting", "ΔH_kJ_per_mol": 164, "log10_of_the_prefactor_of_exp(−ΔH/RT)_per_s": 20.8}}, "300 °C": {"log10_of_the_rate_per_s": {"ωB97M-V": 5.7, "PBE0-D3(BJ)": 5.7, "r²SCAN-D4": 5.5, "ωB97M(2)": 5.6, "CCSD(T)": 5.1}, "spread_across_methods_in_powers_of_ten": 0.6, "in_ωB97M-V": {"set_by": "the products' parting", "ΔH_kJ_per_mol": 163, "log10_of_the_prefactor_of_exp(−ΔH/RT)_per_s": 20.6}}, "400 °C": {"log10_of_the_rate_per_s": {"ωB97M-V": 7.8, "PBE0-D3(BJ)": 7.8, "r²SCAN-D4": 7.7, "ωB97M(2)": 7.7, "CCSD(T)": 7.3}, "spread_across_methods_in_powers_of_ten": 0.5, "in_ωB97M-V": {"set_by": "the products' parting", "ΔH_kJ_per_mol": 162, "log10_of_the_prefactor_of_exp(−ΔH/RT)_per_s": 20.4}}}, "species": [{"species": "[Ga(NHMe)3]2", "name": "tris(methylamido)gallium dimer", "formula": "C6H24Ga2N6", "spin": "singlet", "starts_relaxed": {"by the learned potential": 72, "by DFT, until clearly higher": 3}, "in_PBE0-D3(BJ)": {"bonds_to_the_centre": [{"ligand": "NHMe", "count": 2, "distances_Å": {"Ga–N": 1.854}, "bond_order": 0.85, "relaxed_force_constant_N_per_m": 277, "ligand's_intrinsic_charge_e": -0.37}, {"ligand": "NHMe", "count": 1, "binds": "bridging", "distances_Å": {"Ga–N": [1.989, 2.021]}, "sum_of_those_bonds'_orders": 1.06, "ligand's_intrinsic_charge_e": -0.23}, {"ligand": "NHMe", "count": 2, "distances_Å": {"Ga–N": 1.842}, "bond_order": 0.88, "relaxed_force_constant_N_per_m": 298, "ligand's_intrinsic_charge_e": -0.37}, {"ligand": "NHMe", "count": 1, "binds": "bridging", "distances_Å": {"Ga–N": [2.009, 2.01]}, "sum_of_those_bonds'_orders": 1.05, "ligand's_intrinsic_charge_e": -0.23}], "angles_degrees": {"N–Ga–N": [87, 107, 108, 112, 124]}, "distance_between_the_centres_Å": 2.91, "bond_order_between_the_centres": 0.04, "centre's_charge_e": {"intrinsic": 0.97, "Bader": 1.72}, "dipole_moment_D": 0.7, "highest_filled_level_eV": -5.76, "orbital_gap_eV": 5.39, "zero_point_energy_kJ_per_mol": 858.8, "entropy_at_298_K_J_per_mol_K": 677, "strongest_harmonic_infrared_bands_[cm⁻¹,km/mol]": [[484, 222], [1094, 159], [2953, 218], [2974, 239], [3034, 280]], "atoms_Å": "Ga 0.000 0.000 0.000; C -2.393 0.296 1.579; N -1.007 0.678 1.401; H -2.907 0.301 0.614; H -2.925 1.012 2.216; H -2.545 -0.703 2.013; H -0.527 0.720 2.288; C 2.977 0.044 -0.032; N 1.781 0.883 0.070; H 2.904 -0.594 -0.913; H 3.086 -0.613 0.833; H 3.882 0.648 -0.133; H 1.857 1.467 0.894; C 0.401 -2.292 -1.732; N 0.146 -1.799 -0.398; H -0.469 -2.273 -2.408; H 1.185 -1.699 -2.211; H 0.770 -3.323 -1.715; H -0.470 -2.408 0.116; Ga 1.367 2.083 -1.502; C 2.436 0.600 -3.782; N 2.372 1.826 -3.025; H 1.447 0.134 -3.834; H 2.737 0.783 -4.819; H 3.121 -0.161 -3.376; H 3.232 2.347 -3.077; C -1.583 1.928 -1.641; N -0.377 1.094 -1.642; H -1.672 2.427 -0.676; H -1.546 2.695 -2.419; H -2.484 1.328 -1.791; H -0.380 0.514 -2.472; C 0.488 4.217 0.282; N 1.248 3.804 -0.875; H 1.040 4.926 0.912; H 0.247 3.354 0.910; H -0.475 4.685 0.034; H 1.373 4.546 -1.543"}}, {"species": "Ga(NHMe)3", "name": "tris(methylamido)gallium", "formula": "C3H12GaN3", "spin": "singlet", "starts_relaxed": {"by the learned potential": 32, "by DFT, until clearly higher": 2}, "in_PBE0-D3(BJ)": {"bonds_to_the_centre": [{"ligand": "NHMe", "count": 3, "distances_Å": {"Ga–N": 1.81}, "bond_order": 0.94, "relaxed_force_constant_N_per_m": 343, "ligand's_intrinsic_charge_e": -0.33}], "angles_degrees": {"N–Ga–N": [120]}, "centre's_charge_e": {"intrinsic": 1.0, "Bader": 1.68}, "dipole_moment_D": 0.62, "highest_filled_level_eV": -6.08, "orbital_gap_eV": 5.73, "zero_point_energy_kJ_per_mol": 423.6, "entropy_at_298_K_J_per_mol_K": 451, "strongest_harmonic_infrared_bands_[cm⁻¹,km/mol]": [[362, 190], [662, 172], [1153, 300], [2992, 366], [3039, 132]], "atoms_Å": "Ga 0.000 0.000 0.000; C 0.493 -0.345 -2.837; N -0.332 -0.588 -1.679; H 1.488 -0.018 -2.526; H 0.638 -1.252 -3.435; H 0.093 0.430 -3.503; H -1.234 -0.971 -1.901; C -2.287 -1.286 1.235; N -1.098 -0.478 1.357; H -2.352 -2.039 2.028; H -3.216 -0.703 1.254; H -2.271 -1.833 0.290; H -1.013 -0.019 2.248; C 1.925 1.420 1.642; N 1.500 0.951 0.345; H 1.740 2.490 1.801; H 2.992 1.239 1.813; H 1.389 0.882 2.427; H 2.020 1.351 -0.417"}}], "notes_on_the_results": {"remarks": ["The dimer is bridged by 2 NHMe."]}, "run_times": ["search over shapes, conformers and spins, with the learned potential OrbMol-v2, 2 runs (19 to 38 atoms): 142 to 1,136 s each on 4 vCPUs (AMD EPYC).", "PBE0-D3(BJ) relaxations and vibrations, in the DFT code (38 atoms): 1,253 s on 16 vCPUs (AMD EPYC).", "single points in four functionals, with PBE0's charges and bond orders, in the DFT code (38 atoms): 318 s on 16 vCPUs (AMD EPYC).", "PBE0-D3(BJ) relaxations and vibrations, in the DFT code (19 atoms): 200 s on 8 vCPUs (AMD EPYC).", "single points in four functionals, with PBE0's charges and bond orders, in the DFT code (19 atoms): 139 s on 8 vCPUs (AMD EPYC).", "CCSD(T) in a triple-zeta basis, and MP2 in a quadruple-zeta one, in the DFT code (38 atoms): 113 s on one H200.", "CCSD(T) in a triple-zeta basis, and MP2 in a quadruple-zeta one, in the DFT code (19 atoms): 374 s on 16 vCPUs (AMD EPYC)."]}